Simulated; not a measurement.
{"material": "GaSe-type InS on SnSe₂, parallel", "series": ["One layer on SnSe₂, parallel, on a common lattice: the upper layer changes", "GaSe-type InS on one layer, parallel, on a common lattice: the lower layer changes"], "method": "Plane-wave PAW DFT in VASP, with static nuclei and a dipole correction, for a free-standing stack. It's relaxed in r²SCAN+rVV10 at 380 eV and 12×12 k-points, and again in each of rev-vdW-DF2, optB86b-vdW and LDA, on that method's own lattice. The layers are strained to one lattice, at which their tensions cancel, so there is no moiré. HSE06-D3(BJ) gives single points on the r²SCAN+rVV10 structures, at 350 eV and 9×9 k-points. Levels are generalised Kohn–Sham ones, on the mesh and the lines of symmetry, or for HSE06 on its mesh and at the main method's edges and valleys. Spin–orbit coupling is left out unless it's named, and starts with spin were tried in r²SCAN+rVV10. Each layer's type of structure is assumed, and it may never have been made in that form. The whole upper layer is shifted along the cell's long diagonal, and at each shift only its mean place in the plane is held. Each stacking keeps its symmetry, which in the hollows is threefold. Barriers and stresses are read from a Fourier series through those energies and slopes. Real bilayers switch by moving their walls, so the barrier gives no coercive field. The FFT grids are set by hand, so that compared runs share them, and VASP warns wherever one is under its accurate size.", "definitions": "In the eclipsed stacking the facing anions lie over each other, and the hollow ones are a third and two thirds of the cell's long diagonal from it. A stacking's letters are its planes' sites from the bottom, with capitals for the anions and a space between layers. Two layers are parallel if the sites run the same way from the first plane of each to its second. The binding energy is against the layers alone on the same lattice, per area of one interface, and a spacing is between the facing planes of atoms. The potential's step is the electrostatic potential in the vacuum above less that below, and so is positive where the dipole points up. An electron's vacuum level is that much higher below than above. The polarisation is the dipole per area, which is ε₀ times the step. The moved electrons are those that cross the middle of a gap as the layers are put together.", "known_errors": ["Against measurements, r²SCAN+rVV10's mean absolute error, as a share of their mean, is 16% for the steps of BN's and four dichalcogenides' parallel stacks of 2 to 6 layers (chiefly Wang et al., arXiv:2108.07659, and Cao et al., arXiv:2407.20303; 14 values, mostly too low; 18% in changes between like cases, with 13 of 16 the right way; mark met); 2.8% for a BN bilayer's steps up to 1.7 GPa (arXiv:2609.30491; 5 values, mostly too high; 13% in changes between like cases, with 10 of 10 the right way; mark met); 6% for the splittings at K between the layers of WSe₂ (2 values; 36% in changes between like cases, with 1 of 1 the right way; mark met); 7% for bilayers' shear modes (10 values, mostly too low; 29% in changes between like cases, with 4 of 4 the right way; mark met); 6% for their breathing modes (7 values, mostly too low; 48% in changes between like cases, with 5 of 5 the right way; mark met); 51% for a shear wall's width in WS₂ (Weston et al., arXiv:1911.12664, who don't define it; 1 value, too high; mark missed); 0.3% for hexagonal layers' lattice constants, against their bulk crystals' (11 values, mostly too high; 2.2% in changes between like cases, with 53 of 53 the right way; mark met); 1.6% for the distances between layers' middles, against their bulk crystals' (13 values, mostly too high; 3.4% in changes between like cases, with 67 of 67 the right way; mark met). The marks are our own, and were set beforehand.", "Barriers and binding energies weren't checked against measurements. In an early sample of these bilayers, the bridge's energy differs from the RPA's by 6% (40 cases, and 30% at worst) in r²SCAN+rVV10, and by 77% (40 cases, mostly above, and 124% at worst) in HSE06-D3(BJ). Neither the RPA nor HSE06-D3(BJ) has its own spacings, on which that energy depends steeply.", "The LDA has no long-range dispersion. Its binding energies in an early sample of bilayers differ from r²SCAN+rVV10's by 34% (144 cases, mostly below, and 50% at worst).", "In an early sample, Quantum ESPRESSO differs from VASP by 7% (47 cases, mostly below, and at worst −9.9 against +1.9 mV) in the step, and 11% (56 cases, mostly below, and 18% at worst) in the bridge's energy. Each such percentage is the sum of the differences' sizes over the sum of the values'. A later case can differ by more than the sample's worst.", "A Janus layer's own step differs between the codes through Quantum ESPRESSO's potentials, which were made for PBE. In one MoSSe layer its step is 11% under VASP's with PseudoDojo's and 5% over with SG15's, while harder potentials move VASP's by under 2%.", "Band edges and gaps weren't checked against measurements. These methods' gaps, HSE06's included, are usually under a free layer's quasiparticle gap."], "layers_from_the_bottom": [{"layer": "SnSe₂", "structure": "octahedral (T)", "r²SCAN+rVV10": {"own_lattice_constant_A": 3.816, "strain_percent": 0.53, "size_of_its_own_step_V": 0.0}}, {"layer": "GaSe-type InS", "structure": "of GaSe's type", "r²SCAN+rVV10": {"own_lattice_constant_A": 3.856, "strain_percent": -0.52, "size_of_its_own_step_V": 0.0}}], "symmetry": "The two hollow stackings aren't related by symmetry, so they can differ in energy, and their dipoles needn't be opposite.", "lattice_constant_A": {"r²SCAN+rVV10": 3.836, "rev-vdW-DF2": 3.859, "optB86b-vdW": 3.849, "LDA": 3.788}, "binding_energy_in_the_lower_hollow_meV_per_A2": {"r²SCAN+rVV10": 15.33, "LDA": 10.96}, "stackings": {"first hollow": {"sites": "AbC AbbA", "spacing_A": {"r²SCAN+rVV10": 3.073, "rev-vdW-DF2": 2.939, "optB86b-vdW": 2.949, "LDA": 2.778}, "potential's_step_mV": {"r²SCAN+rVV10": 6.4, "rev-vdW-DF2": 14.9, "optB86b-vdW": 8.6, "LDA": 14.1, "HSE06-D3(BJ)": 4.0}, "upward_force_left_on_the_upper_layer_eV_per_A_per_cell": {"HSE06-D3(BJ)": -0.089}, "electrons_moved_up_1e12_per_cm2": {"r²SCAN+rVV10": [-0.23]}, "shear_mode_of_rigid_layers_per_cm": {"r²SCAN+rVV10": 14.9, "rev-vdW-DF2": 16.2, "optB86b-vdW": 16.1, "LDA": 18.0}, "breathing_mode_of_rigid_layers_per_cm": {"r²SCAN+rVV10": 25.5, "rev-vdW-DF2": 25.8, "optB86b-vdW": 25.8, "LDA": 27.4}, "gap_eV": {"r²SCAN+rVV10": 1.126, "rev-vdW-DF2": 0.729, "rev-vdW-DF2 with spin–orbit coupling": 0.688, "optB86b-vdW": 0.743, "LDA": 0.725, "HSE06": 1.494}, "valence_and_conduction_edges_against_the_vacuum_above_eV": {"r²SCAN+rVV10": [-6.39, -5.264], "rev-vdW-DF2": [-6.201, -5.472], "rev-vdW-DF2 with spin–orbit coupling": [-6.146, -5.458], "optB86b-vdW": [-6.156, -5.413], "LDA": [-6.158, -5.433], "HSE06": [-6.593, -5.098]}, "their_places": {"r²SCAN+rVV10": ["0.25 of the way from Γ to M, with 100% and 0% on the layers from the bottom", "M, with 97% and 3% on the layers from the bottom"], "rev-vdW-DF2 with spin–orbit coupling": ["Γ, with 100% and 0% on the layers from the bottom", "M, with 95% and 5% on the layers from the bottom"], "HSE06": ["0.25 of the way from Γ to M, with 100% and 0% on the layers from the bottom", "M, with 97% and 3% on the layers from the bottom"]}}, "second hollow": {"sites": "AbC BccB", "energy_over_the_first_hollow_meV_per_cell": {"r²SCAN+rVV10": -0.52, "optB86b-vdW": 5.93, "LDA": 5.78, "HSE06-D3(BJ)": 4.66}, "spacing_A": {"r²SCAN+rVV10": 3.107, "rev-vdW-DF2": 3.01, "optB86b-vdW": 3.013, "LDA": 2.863}, "potential's_step_mV": {"r²SCAN+rVV10": -2.0, "rev-vdW-DF2": 10.8, "optB86b-vdW": 5.4, "LDA": 13.6, "HSE06-D3(BJ)": -8.0}, "upward_force_left_on_the_upper_layer_eV_per_A_per_cell": {"HSE06-D3(BJ)": -0.088}, "electrons_moved_up_1e12_per_cm2": {"r²SCAN+rVV10": [-0.29]}, "shear_mode_of_rigid_layers_per_cm": {"r²SCAN+rVV10": 14.5, "rev-vdW-DF2": 14.4, "optB86b-vdW": 14.5, "LDA": 15.9}, "breathing_mode_of_rigid_layers_per_cm": {"r²SCAN+rVV10": 26.7, "rev-vdW-DF2": 27.0, "optB86b-vdW": 27.1, "LDA": 29.2}, "gap_eV": {"r²SCAN+rVV10": 1.103, "rev-vdW-DF2": 0.696, "rev-vdW-DF2 with spin–orbit coupling": 0.656, "optB86b-vdW": 0.711, "LDA": 0.682, "HSE06": 1.478}, "valence_and_conduction_edges_against_the_vacuum_above_eV": {"r²SCAN+rVV10": [-6.398, -5.295], "rev-vdW-DF2": [-6.203, -5.508], "rev-vdW-DF2 with spin–orbit coupling": [-6.148, -5.493], "optB86b-vdW": [-6.157, -5.446], "LDA": [-6.155, -5.473], "HSE06": [-6.604, -5.125]}, "their_places": {"r²SCAN+rVV10": ["0.25 of the way from Γ to M, with 100% and 0% on the layers from the bottom", "M, with 98% and 2% on the layers from the bottom"], "rev-vdW-DF2 with spin–orbit coupling": ["Γ, with 100% and 0% on the layers from the bottom", "M, with 96% and 4% on the layers from the bottom"], "HSE06": ["0.25 of the way from Γ to M, with 100% and 0% on the layers from the bottom", "M, with 98% and 2% on the layers from the bottom"]}}, "bridge": {"sites": "midway between the hollows", "energy_over_the_first_hollow_meV_per_cell": {"r²SCAN+rVV10": 17.06, "LDA": 23.34, "HSE06-D3(BJ)": 28.38}, "spacing_A": {"r²SCAN+rVV10": 3.219, "LDA": 2.974}, "potential's_step_mV": {"r²SCAN+rVV10": 3.6, "LDA": 16.2, "HSE06-D3(BJ)": 1.6}, "upward_force_left_on_the_upper_layer_eV_per_A_per_cell": {"HSE06-D3(BJ)": -0.085}}, "eclipsed": {"sites": "AbC CaaC", "energy_over_the_first_hollow_meV_per_cell": {"r²SCAN+rVV10": 79.93, "optB86b-vdW": 89.94, "LDA": 82.78, "HSE06-D3(BJ)": 127.2}, "spacing_A": {"r²SCAN+rVV10": 3.824, "rev-vdW-DF2": 3.723, "optB86b-vdW": 3.713, "LDA": 3.653}, "potential's_step_mV": {"r²SCAN+rVV10": 7.4, "rev-vdW-DF2": 12.2, "optB86b-vdW": 10.3, "LDA": 10.5, "HSE06-D3(BJ)": 12.0}, "upward_force_left_on_the_upper_layer_eV_per_A_per_cell": {"HSE06-D3(BJ)": -0.072}}}, "sliding_between_the_hollows": {"change_in_the_step_from_the_first_to_the_second_mV": {"r²SCAN+rVV10": -8.3, "rev-vdW-DF2": -4.1, "optB86b-vdW": -3.2, "LDA": -0.5, "HSE06-D3(BJ)": -12.0}, "half_the_change_in_polarisation_pC_per_m": {"r²SCAN+rVV10": 0.037, "rev-vdW-DF2": 0.018, "optB86b-vdW": 0.014, "LDA": 0.002, "HSE06-D3(BJ)": 0.053}, "methods_agree_on_that_change's_sign": "too small to tell in some", "methods_agree_on_the_lower_hollow": "no", "barrier_from_the_lower_hollow_meV_per_cell": {"r²SCAN+rVV10": 17.58, "LDA": 23.36}, "barrier_from_the_lower_hollow_meV_per_A2": {"r²SCAN+rVV10": 1.38, "LDA": 1.881}, "barrier_from_the_higher_hollow_meV_per_cell": {"r²SCAN+rVV10": 17.06, "LDA": 17.58}, "largest_shear_stress_out_of_the_lower_hollow_MPa": {"r²SCAN+rVV10": 307.0, "optB86b-vdW": 369.0, "LDA": 431.0}}, "r²SCAN+rVV10_along_the_long_diagonal": {"shift_from_the_eclipsed_stacking_A": [0.0, 1.107, 2.215, 2.768, 3.322, 3.876, 4.429, 5.536], "energy_meV_per_cell": [79.93, 51.2, 0.0, 9.87, 17.06, 9.28, -0.52, 50.83], "spacing_A": [3.824, 3.507, 3.073, 3.153, 3.219, 3.173, 3.107, 3.509], "potential's_step_mV": [7.4, 7.2, 6.4, 7.5, 3.6, 0.7, -2.0, 3.4]}, "r²SCAN+rVV10_structure_in_the_second_hollow": {"cell_A": [[3.3219, -1.9179, 0.0], [3.3219, 1.9179, 0.0], [0.0, 0.0, 26.0]], "fractional_positions": {"Se": "0.0000 0.0000 0.2796; 0.6667 0.6667 0.4006", "Sn": "0.3333 0.3333 0.3401", "S": "0.3333 0.3333 0.5201; 0.3333 0.3333 0.7193", "In": "0.6667 0.6667 0.5660; 0.6667 0.6667 0.6733"}}, "run_times": ["r²SCAN+rVV10 relaxation in VASP, 15 runs (3 to 7 atoms): 54 to 718 s each on 8 vCPUs (AMD EPYC, Intel Xeon).", "r²SCAN+rVV10 relaxation in VASP, 5 runs (7 atoms): 523 to 888 s each on 16 vCPUs (AMD EPYC).", "r²SCAN+rVV10 single point and bands in VASP, 2 runs (7 atoms): 243 to 263 s each on 16 vCPUs (AMD EPYC).", "r²SCAN+rVV10 single points in VASP, 2 runs (7 atoms): 543 to 705 s each on 8 vCPUs (AMD EPYC).", "rev-vdW-DF2 relaxation in VASP, 18 runs (3 to 7 atoms): 27 to 417 s each on 8 vCPUs (AMD EPYC, Intel Xeon).", "rev-vdW-DF2 single point and bands in VASP, 2 runs (7 atoms): 128 to 180 s each on 8 vCPUs (AMD EPYC).", "rev-vdW-DF2 single point and bands with spin–orbit coupling in VASP, 2 runs (7 atoms): 512 to 1,017 s each on 16 vCPUs (AMD EPYC, Intel Xeon).", "rev-vdW-DF2 single points in VASP, 2 runs (7 atoms): 283 to 337 s each on 8 vCPUs (Intel Xeon).", "optB86b-vdW relaxation in VASP, 18 runs (3 to 7 atoms): 33 to 484 s each on 8 vCPUs (AMD EPYC, Intel Xeon).", "optB86b-vdW single point and bands in VASP, 2 runs (7 atoms): 152 to 188 s each on 8 vCPUs (AMD EPYC, Intel Xeon).", "optB86b-vdW single points in VASP, 2 runs (7 atoms): 248 to 422 s each on 8 vCPUs (AMD EPYC, Intel Xeon).", "LDA relaxation in VASP, 18 runs (3 to 7 atoms): 19 to 425 s each on 8 vCPUs (AMD EPYC, Intel Xeon).", "LDA single point and bands in VASP, 2 runs (7 atoms): 137 to 161 s each on 8 vCPUs (AMD EPYC).", "LDA single points in VASP, 2 runs (7 atoms): 270 to 401 s each on 8 vCPUs (AMD EPYC).", "HSE06-D3(BJ) single point in VASP, 4 runs (7 atoms): 1,220 to 2,427 s each on 32 vCPUs (AMD EPYC, Intel Xeon).", "r²SCAN+rVV10 single points with spin in VASP, 2 runs (7 atoms): 500 to 580 s each on 8 vCPUs (AMD EPYC, Intel Xeon).", "r²SCAN+rVV10 single points of the layers, together and alone, in VASP, 2 runs (7 atoms): 255 to 264 s each on 8 vCPUs (AMD EPYC, Intel Xeon).", "r²SCAN+rVV10 relaxation in VASP (7 atoms): 454 s on 32 vCPUs (AMD EPYC)."]}